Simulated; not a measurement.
{"formula": "La2Te4O11", "space_group": "C2/c", "property": "lattice thermal conductivity", "of": {"temperature_K": 600}, "method": {"name": "the phonons' Boltzmann equation with three-phonon, four-phonon and isotope scattering, and wave-like tunnelling between branches, on forces from r²SCAN", "program": "The DFT code, phono3py 4.13 and FourPhonon 1.3, with our own scripts for the force constants", "known_error": "In our test of r²SCAN near 300 K on 7 crystals with such strongly damped phonons, it was typically a factor of 1.4 from the measured value, and mostly too low."}, "notes": ["The conductivity is a mean over directions, for the perfect lattice as it is at 0 K, whether or not that survives to this temperature.", "The force constants were fitted to the forces in 70 randomly displaced supercells, with Born charges found by perturbation theory with r²SCAN.", "The strongest bonds set the cubic forces' share, which says little of a loosely held atom.", "The carriers' medians are weighted by the heat that each mode carries, and that of the free path needn't be the product of the other two. These medians follow whichever modes still carry the heat, so more scattering can raise them.", "The carriers' speed along a direction is only its part that way, and the figures that name no direction are of the mean.", "Branches are counted from the lowest at each wavevector.", "The phonons' mesh has 162 wavevectors, and a listed mode's share of the heat is that of all its equivalent wavevectors together. The modes nearest Γ also stand for the longer waves that the mesh misses, so their shares, and those of the lowest frequencies, depend on the mesh. The four-phonon rates are sampled at random, so the lifetime and share of a mode that is scattered mostly that way can be far off.", "Tunnelling between branches is in the conductivity, and is left out of the shares of the heat and of the medians.", "An element's sites are numbered in the order in which the structure lists them.", "Wavevectors q are in the reciprocal axes of the conventional cell.", "The values leave out spin–orbit coupling.", "The remaining notes are on the crystal's structure and ground state.", "The gap in r²SCAN is typically 20 to 30% too narrow, by our tests."], "caution": "Some of these results are doubtful; see the notes after them.", "values": {"conductivity_W_per_m_K": 1.0, "conductivity_by_axis_W_per_m_K": {"a": 1.3, "b": 0.98, "c": 1.1}, "principal_conductivities_W_per_m_K": [0.64, 0.98, 1.5], "isotopically_pure_conductivity_W_per_m_K": 1.0, "conductivity_in_100_nm_grains_W_per_m_K": 0.98, "conductivity_by_axis_within_one_100_nm_grain_W_per_m_K": {"a": 1.3, "b": 0.92, "c": 0.98}, "frequency_below_which_heat_is_carried_in_100_nm_grains_cm-1": {"50%": 43, "90%": 282}, "percent_of_heat_by_the_lowest_three_branches_in_100_nm_grains": 46, "lattice_thermal_diffusivity_mm2_per_s": 0.44, "isochoric_heat_capacity_MJ_per_m3_K": 2.41, "heat_carriers": {"median_free_path_nm": 8.4, "median_speed_km_per_s": 2.0, "median_lifetime_ps": 3.4, "percent_of_heat_capacity_that_carries_half_the_heat": 0.47}, "heat_carriers_along_the_best_direction": {"median_speed_km_per_s": 1.7, "median_lifetime_ps": 2.9, "percent_of_heat_capacity_that_carries_half_the_heat": 0.34}, "heat_carriers_along_the_worst_direction": {"median_speed_km_per_s": 1.3, "median_lifetime_ps": 4.4, "percent_of_heat_capacity_that_carries_half_the_heat": 0.25}, "frequency_below_which_heat_is_carried_cm-1": {"50%": 37, "90%": 247}, "percent_of_heat_by_frequency_cm-1": {"0 to 50": 64, "50 to 100": 16, "100 to 150": 5, "150 to 200": 3, "200 to 250": 2, "250 to 300": 2, "300 to 350": 2, "350 to 400": 2, "over 400": 5}, "percent_of_heat_by_branch": {"1": 15, "2": 20, "3": 16, "4": 6, "5": 14, "6": 2, "7 to 102": 28}, "modes_that_carry_the_most_heat": [{"branch": 3, "at": "q = (0, 0, 1/3)", "equivalent_wavevectors": 2, "frequency_cm-1": 24, "speed_km_per_s": 3.9, "lifetime_ps": 11, "percent_of_heat": 5.5}, {"branch": 5, "at": "q = (0, 1/9, 1/3)", "equivalent_wavevectors": 4, "frequency_cm-1": 37, "speed_km_per_s": 3.5, "lifetime_ps": 6.8, "percent_of_heat": 4.7}, {"branch": 2, "at": "q = (0, 0, 1/3)", "equivalent_wavevectors": 2, "frequency_cm-1": 17, "speed_km_per_s": 2.4, "lifetime_ps": 20, "percent_of_heat": 3.6}, {"branch": 2, "at": "q = (0, 1/9, 0)", "equivalent_wavevectors": 2, "frequency_cm-1": 18, "speed_km_per_s": 2.5, "lifetime_ps": 17, "percent_of_heat": 3.2}, {"branch": 3, "at": "q = (0, 1/9, 0)", "equivalent_wavevectors": 2, "frequency_cm-1": 25, "speed_km_per_s": 3.5, "lifetime_ps": 8.2, "percent_of_heat": 3.1}, {"branch": 2, "at": "q = (1/3, 0, −1/3)", "equivalent_wavevectors": 2, "frequency_cm-1": 26, "speed_km_per_s": 2.8, "lifetime_ps": 8.0, "percent_of_heat": 2.4}, {"branch": 1, "at": "q = (0, 1/9, 0)", "equivalent_wavevectors": 2, "frequency_cm-1": 15, "speed_km_per_s": 2.2, "lifetime_ps": 16, "percent_of_heat": 2.4}, {"branch": 2, "at": "q = (1/3, 0, 0)", "equivalent_wavevectors": 2, "frequency_cm-1": 21, "speed_km_per_s": 2.3, "lifetime_ps": 9.7, "percent_of_heat": 2.0}], "heat_capacity_weighted_anharmonic_linewidth_percent_of_frequency": 7.3, "cubic_forces_at_classical_thermal_displacements_percent_of_harmonic": 23, "four_phonon_percent_of_heat_carrying_phonons_scattering": 24, "tunnelling_percent_of_conductivity": 53}, "structure": {"cell": {"a": 12.864, "b": 5.318, "c": 16.556, "beta": 105.32}, "sites": [["La", "8f", 0.1184, 0.2453, 0.038], ["Te", "8f", 0.1177, 0.2278, 0.7019], ["Te", "8f", 0.1324, 0.2203, 0.3723], ["O", "4e", 0, 0.651, 0.25], ["O", "8f", 0.0261, 0.0968, 0.6026], ["O", "8f", 0.075, 0.3754, 0.4527], ["O", "8f", 0.1443, 0.4508, 0.1717], ["O", "8f", 0.2066, 0.0389, 0.9411], ["O", "8f", 0.2513, 0.4281, 0.3722]], "relaxed_in": "r²SCAN", "starting_structure": "a measured one from the Crystallography Open Database"}, "ground_state": {"method": "r²SCAN", "program": "dft", "energy_above_hull_meV_per_atom": 0, "magnetic_order": "none"}, "notes_on_the_results": {"notes": ["The direction of the lowest principal value lies 29° from the normal to a and b.", "The conductivity would be 19% higher without four-phonon scattering, and unchanged in the relaxation-time approximation.", "Our own correction for the longest sound waves, which phono3py's mesh samples poorly, gives 9% of the conductivity.", "The grains' walls are taken to scatter every phonon. The conductivity in grains includes 0.55 W/(m K) of tunnelling, which was calculated again with the walls' scattering added to the modes' widths. The values by axis within one grain include tunnelling.", "Tunnelling isn't calculated again for the mean values without four-phonon scattering and with one isotope of each element, but is held at 0.55 W/(m K).", "By the fitted force constants, the lowest optical mode at Γ is 36 cm⁻¹, with 46% of its kinetic energy on Te (35% on Te2 and 12% on Te1), 37% on La and 17% on O; and the lowest mode of the waves that double the cell, at q = (0, 0, 1/2), is 22 cm⁻¹, with 52% of its kinetic energy on Te (28% on Te2 and 24% on Te1), 30% on La and 18% on O. Under 40 cm⁻¹ the fit can be off by tens of cm⁻¹, and can hide a weak instability. A mode can be low because its atoms are heavy, so these shares needn't show which atom is held most loosely.", "At 600 K its phonons are strongly damped. Heat then also shifts their frequencies, which is left out, and can change the value by a third or more.", "A separate calculation of its harmonic spectrum, by frozen waves, found no imaginary mode at its own wavevectors."]}, "run_times": {"this_property": ["Drawing of randomly displaced supercells: 4 s on 4 vCPUs (Intel Xeon).", "r²SCAN single point, 74 runs: from 12 s (102 atoms, 2 k-points) to 50 s (170 atoms, 3 k-points) on 16 vCPUs, summing to 31 min.", "r²SCAN DFPT permittivity and Born charges with their ground state (34 atoms, 25 k-points, further k-points of its own for the field's response): 85 s on 16 vCPUs (Intel Xeon).", "phono3py and FourPhonon, phonon Boltzmann transport with three-phonon scattering and randomly sampled four-phonon processes, after a fit of force constants to given forces (34 atoms, 162 three-phonon q-points): 13 min on 16 vCPUs (AMD EPYC).", "Together these used 12 vCPU-hours."]}}